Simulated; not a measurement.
{"formula": "AgCuF3", "space_group": "P4/mmm", "property": "magnetic ground state among collinear orders", "method": {"name": "r²SCAN+U (U = 3 eV on Cu)", "program": "dft", "known_error": "It can choose the wrong order, or give one to a crystal that really has none, and on three antiferromagnets of divalent Cu in our tests, r²SCAN with a U made the strongest coupling 1.3 to 1.9 times the measured one. Its competing phases and elements may have used any of our builds. Put on one zero, their energies agreed within 0.13 meV per atom in nine of ten, but about one magnetic run in fifty ended in another state."}, "notes": ["The moments are spins alone, and a site's is that within a sphere whose radius is about 0.4 of its atom's shortest bond.", "In our tests on five chlorides and bromides, the gap in r²SCAN with a U was up to 1.5 eV too narrow. We have tested no fluoride, whose gap may be several eV too narrow.", "Where Cu is beyond divalent, the gap and the moments can be false: r²SCAN with a U gave both to LaCuO₃, whose films are paramagnetic metals (Wang et al., arXiv:2504.07369, 2025).", "With a U, an order of the d orbitals can distort a crystal far more than it really does."], "caution": "Some of these results are doubtful; see the notes after them.", "structure": {"cell": {"a": 3.808, "c": 4.326}, "sites": [["Ag", "1a", 0, 0, 0], ["Cu", "1d", 0.5, 0.5, 0.5], ["F", "1c", 0.5, 0.5, 0], ["F", "2e", 0, 0.5, 0.5]], "relaxed_in": "r²SCAN+U (U = 3 eV on Cu)", "starting_structure": "a calculated one from the Alexandria database"}, "values": {"magnetic_order": "antiferromagnetic", "kind_of_order_is_decided_in_this_method": false, "net_moment_μB_per_formula_unit": 0.0, "site_moments_μB": {"Cu": [0.8, -0.8]}, "list_of_orders": [{"order": "the ground state's order (spins opposed in all of the Cu–Cu pairs at 3.77 Å and half at 4.07 Å)", "energy_meV_per_magnetic_atom": -56}, {"order": "spins opposed in all of the Cu–Cu pairs at 3.77 Å and all at 4.07 Å", "energy_meV_per_magnetic_atom": -56}, {"order": "spins opposed in all of the Cu–Cu pairs at 3.77 Å and none at 4.07 Å", "energy_meV_per_magnetic_atom": -54}, {"order": "spins opposed in none of the Cu–Cu pairs at 3.77 Å and all at 4.07 Å", "energy_meV_per_magnetic_atom": -3.9}, {"order": "parallel spins", "energy_meV_per_magnetic_atom": 0}]}, "ground_state": {"method": "r²SCAN+U", "program": "dft", "energy_above_hull_meV_per_atom": 55}, "notes_on_the_results": {"notes": ["By their coarse meshes of k-points, the list's energies can be several meV off.", "The crystal's relaxation began in space group Pm-3m with 5 atoms in the primitive cell, and didn't keep that symmetry.", "Another structure of this formula, one from the Materials Project in space group P-1, lies 55 meV per atom below the crystal.", "Spins are opposed in all of the Cu–Cu pairs at 3.81 Å and in none at 4.33 Å. The spins form alternating (110) layers, 2.7 Å apart. The pairs that F bridges at over 140° are Cu–F–Cu at 3.81 Å (180°), all opposed; and Cu–F–Cu at 4.33 Å (180°), all parallel.", "This is the lowest state found from seven collinear starts. The list's distances and energies, per Cu, are from rougher runs with fewer k-points, on the structure relaxed from parallel spins. With the two compared states relaxed and with the full k-points, this state lies 66 meV per Cu below parallel spins. In rougher runs, whose k-points may differ, another magnetic order lies only 2.0 meV per Cu above the one that is given, and has a gap in r²SCAN+U that is about 0.4 eV narrower. The list leaves out further states, from −3.1 up.", "This order drops a symmetry axis through the Cu ions, whose partly filled d level can then take a filling of its orbitals that parallel spins may have missed. So its difference from parallel spins may not be a coupling of the spins, and the order is in doubt.", "The electrons with a U may settle in several states, and this is the lowest that a search found in this cell. The orbitals with a U have less symmetry than the starting structure, and the atoms were free to follow. A run that starts from free atoms' orbitals, with high parallel spins, ends instead in a metal. That lies 30 meV per atom above the lowest state that a search of the orbitals finds, with both on a starting guess that a learned potential had relaxed and DFT hadn't."]}}